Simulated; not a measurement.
{"formula": "Ca5FeSi6O18", "space_group": "P-1", "property": "magnetic ground state among collinear orders", "method": {"name": "r²SCAN+U (U = 2.5 eV on Fe)", "program": "dft", "known_error": "On oxides and halides with a U in our tests, it told rightly whether a magnet has a net moment or is an antiferromagnet in 158 of 184, missed measured ordered moments by 0.3 μB on average, and gave an order to 10 of 11 that really have none."}, "notes": ["The moments are spins alone, and a site's is that within a sphere whose radius is about 0.4 of its atom's shortest bond.", "In our tests on oxides, the gap in r²SCAN with a U missed measured ones by 0.5 eV on average, and was about as often too wide as too narrow."], "caution": "Some of these results are doubtful; see the notes after them.", "structure": {"cell": {"a": 7.253, "b": 7.854, "c": 7.865, "alpha": 88.85, "beta": 62.75, "gamma": 76.49}, "sites": [["Ca", "1a", 0, 0, 0], ["Ca", "2i", 0.2051, 0.7012, 0.2545], ["Ca", "2i", 0.3087, 0.3003, 0.7491], ["Fe", "1d", 0.5, 0, 0], ["Si", "2i", 0.0335, 0.3104, 0.2267], ["Si", "2i", 0.2495, 0.1026, 0.4546], ["Si", "2i", 0.4109, 0.6936, 0.7634], ["O", "2i", 0.0222, 0.5146, 0.2114], ["O", "2i", 0.0619, 0.2365, 0.4134], ["O", "2i", 0.1319, 0.0998, 0.6846], ["O", "2i", 0.1933, 0.7268, 0.7391], ["O", "2i", 0.2143, 0.1808, 0.0368], ["O", "2i", 0.3422, 0.8112, 0.9589], ["O", "2i", 0.3622, 0.9276, 0.307], ["O", "2i", 0.4244, 0.2209, 0.4201], ["O", "2i", 0.494, 0.5125, 0.247]], "relaxed_in": "r²SCAN+U (U = 2.5 eV on Fe)", "starting_structure": "a calculated one from the Open Quantum Materials Database"}, "values": {"magnetic_order": "ferromagnetic", "kind_of_order_is_decided_in_this_method": false, "net_moment_μB_per_formula_unit": 4.0, "magnetisation_T": 0.12, "site_moments_μB": {"Fe": 3.51}, "list_of_orders": [{"order": "spins opposed in none of the Fe–Fe pairs at 7.25 Å and half at 7.86 Å", "energy_meV_per_magnetic_atom": -0.1}, {"order": "spins opposed in all of the Fe–Fe pairs at 7.25 Å and half at 7.86 Å", "energy_meV_per_magnetic_atom": 0.0}, {"order": "parallel spins", "energy_meV_per_magnetic_atom": 0}, {"order": "spins opposed in none of the Fe–Fe pairs at 7.25 Å and all at 7.86 Å", "energy_meV_per_magnetic_atom": 0.0}]}, "ground_state": {"method": "r²SCAN+U", "program": "dft", "energy_above_hull_meV_per_atom": 1}, "notes_on_the_results": {"notes": ["By their coarse meshes of k-points, the list's energies can be several meV off.", "The magnetic order is undecided, since the lowest states are too close to rank with confidence. One of them has opposed spins and no net moment, and the values are for another. The spins lie 7.3 Å or more apart and hardly couple, so they would be paramagnetic at all but the lowest temperatures.", "This is the lowest state found from nine collinear starts. The list's distances and energies, per Fe, are from rougher runs with fewer k-points, on the structure relaxed from parallel spins. With the full k-points, and relaxed only where that promised a gain, the best other state lies within 0.1 meV per Fe of it. The list leaves out further states, from +0.1 up.", "The electrons with a U may settle in several states, and this is the lowest that a search found in this cell."]}}